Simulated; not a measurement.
{"formula": "KErO2", "space_group": "R-3m", "property": "quasiparticle band gap", "method": {"name": "G₀W₀ from r²SCAN, without phonons or spin–orbit coupling", "program": "our DFT code", "known_error": "In our tests on five crystals with 4f electrons in the core, to which it gave 4 to 7 eV, G₀W₀ from r²SCAN lay 0.4 to 2.2 eV above the measured gap, mostly an edge of absorption, which real 4f levels can lower."}, "notes": ["The 4f electrons of Er are held in the core, so this is the gap between the other bands, and any 4f level inside it is missed. There is no harder PAW file with that core, so every run has the usual one for Er.", "Excitons absorb light below this gap: by some tens of meV in a covalent semiconductor, by up to several tenths of an eV in an oxide, and by 1 to 4 eV where molecular ions or separate groups, such as NO₂⁻ or VO₄³⁻, hold them.", "Our DFT code gives the quasiparticle levels, and our own scripts extrapolate them in plane waves and k-points and interpolate them onto a denser mesh of k-points.", "Coordinates of k are in the reciprocal axes of the conventional cell.", "The remaining notes are on the crystal's structure and ground state.", "Er is calculated as trivalent, with its 4f electrons held in the core, so their moment and levels are left out. Its PAW file is pslibrary's, regenerated with an added f projector that was set by agreement with VASP."], "caution": "The crystal's structure or ground state is in some doubt; see the notes after the results.", "structure": {"cell": {"a": 3.409, "c": 18.545}, "sites": [["K", "3a", 0, 0, 0], ["Er", "3b", 0, 0, 0.5], ["O", "6c", 0, 0, 0.2282]], "relaxed_in": "r²SCAN", "starting_structure": "a calculated one from the Materials Project"}, "values": {"band_gap_eV": 6.45, "gap_type": "direct", "valence_top_at": "Γ", "conduction_bottom_at": "Γ", "least_direct_gap_eV": 6.45, "numerical_error_eV": 0.06, "quasiparticle_weight_at_valence_top": 0.78, "quasiparticle_weight_at_conduction_bottom": 0.85, "gap_between_the_same_states_in_r²SCAN_eV": 4.79, "gap_between_the_same_states_with_bare_exchange_eV": 13.8}, "ground_state": {"method": "r²SCAN", "program": "our DFT code", "energy_above_hull_meV_per_atom": 0, "band_gap_eV": 4.59, "magnetic_order_without_4f_moments": "none"}, "notes_on_the_results": {"notes": ["In r²SCAN the conduction-band bottom lies elsewhere, at the zone-boundary point k = (0, 0.5, 1). G₀W₀ puts the band there 0.20 eV above its own bottom.", "On 108 k-points, with the screening and the empty bands cut off at 100 eV, G₀W₀'s gap is an unconverged 5.94 eV. Extrapolating the mesh, from 32 and 108 points, changes that by 0.00 eV. Extrapolating the basis, by runs with harder PAW files and cutoffs of up to 400 eV on a coarser mesh, and by a remainder that is fitted to higher cutoffs in small cells, changes it by +0.51 eV. The numerical error is about ±0.06 eV, mostly from the basis.", "The remaining notes are on the crystal's structure and ground state.", "Learned potentials relaxed some other structures of this formula and put them higher, and DFT didn't calculate them, so one may still be lower."]}, "run_times": {"this_property": ["Our DFT code, G₀W₀@r²SCAN quasiparticle energies with their ground state, 6 runs (4 atoms): from 5 s (16 k-points, 157 bands, 100 eV screening cutoff) to 46 s (16 k-points, 1,146 bands, 400 eV screening cutoff) on 4 vCPUs (AMD EPYC), summing to 93 s.", "Our DFT code, r²SCAN single point with band energies (4 atoms, 196 k-points, bands at 14 k-points): 5 s on 4 vCPUs (AMD EPYC).", "Together these used 6.5 vCPU-minutes."]}}